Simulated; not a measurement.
{"formula": "CaCuP", "space_group": "P6_3/mmc", "property": "thermal expansion", "method": {"name": "the quasi-harmonic approximation to first order (Grüneisen's relation), by finite displacements in r²SCAN", "program": "The DFT code for the forces and stresses, with our own scripts for the phonons and their sums", "known_error": "In our test of r²SCAN on 24 metals, mostly elements, the mean coefficient near 300 K was typically 10% from the measured one, and nine in ten were within 27%, while along an axis r²SCAN and PBEsol differed by up to 7 × 10⁻⁶/K in seven metals, and by 17 in a layered one."}, "notes": ["The phonons are frozen waves at 4 special wavevectors, in supercells of up to 24 atoms, with the crystal pulled and pushed by up to 0.8%.", "The modes and the stiffness are kept as at 0 K, so above 300 K a real crystal's coefficient usually rises further than these do.", "The full quasi-harmonic approximation, which lets the crystal soften as it swells, is no surer than the first order. Here the full approximation takes each frequency as a straight line in the strain. In our test on seven cubic crystals, a fifth to a third of its rise over the first-order value came from that simplification.", "In our test, a finer set of wavevectors typically moved the Grüneisen parameter of a group of modes by under 0.1, but by up to 0.4, and its mean frequency by up to 6%.", "The listed modes are at the volume of 0 K, and their Grüneisen parameters are for pressure from all sides. A single mode's is less sure than a group's, above all at a low frequency.", "In a metal the axes are much less sure than their mean.", "Left out are defects, melting and other changes of phase, and any anharmonicity beyond the modes' shift with strain.", "A mean coefficient is over the directions, and at one temperature unless a range is named. The bulk moduli are Reuss's bound. Those at 0 and 300 K are the static lattice's at those temperatures' volumes, so they have only the softening that comes from swelling. The modes are grouped by frequency, and their Grüneisen parameters are weighted by heat capacity. Those, the thermal pressures and any compliances are at the volume of 0 K with zero-point motion, and the mean coefficient is the thermal pressure over three times the modulus there.", "Wavevectors q are in the reciprocal axes of the conventional cell."], "caution": "Some of these results are doubtful; see the notes after them.", "values": {"mean_linear_expansion_at_300_K_1e-6_per_K": 13.3, "expansion_by_axis_at_300_K_1e-6_per_K": {"a": 11.7, "b": 11.7, "c": 16.4}, "thermal_pressure_by_axis_at_300_K_MPa_per_K": {"a": 3.4, "b": 3.4, "c": 2.6}, "compliances_at_0_K_per_TPa": {"S11 + S12": 4.75, "S13": -1.72, "S33": 10.7}, "mean_linear_expansion_by_temperature_1e-6_per_K": {"100 K": 7.8, "200 K": 12.0, "300 K": 13.3, "400 K": 13.8, "500 K": 14.0, "700 K": 14.3, "1000 K": 14.4, "1300 K": null}, "mean_linear_expansion_from_300_to_1000_K_1e-6_per_K": 14.1, "fully_quasi_harmonic_expansion_at_300_K_1e-6_per_K": 14.1, "mean_gruneisen_parameter_at_300_K": 1.44, "mean_frequency_by_third_of_the_modes_cm-1": {"lowest": 120, "middle": 177, "highest": 287}, "gruneisen_parameter_by_third_of_the_modes": {"lowest": 1.2, "middle": 1.6, "highest": 1.6}, "part_of_mean_expansion_by_third_of_the_modes_1e-6_per_K": {"lowest": 3.8, "middle": 5.1, "highest": 4.4}, "thermal_pressure_at_300_K_MPa_per_K": 3.0, "zero_point_swelling_percent_of_volume": 0.62, "volume_at_300_K_Å3_per_atom": 18.58, "density_at_300_K_g_per_cm3": 4.01, "static_bulk_modulus_GPa": 77, "bulk_modulus_at_0_K_GPa": 75, "bulk_modulus_at_300_K_GPa": 73, "heat_capacity_at_constant_pressure_at_300_K_J_per_K_mol_atoms": 23.4, "specific_heat_at_300_K_J_per_g_K": 0.523, "calculated_wavevectors": [{"at": "A", "percent_of_zone": 6.2, "modes_as_cm-1_and_gruneisen_parameter": [[65, 2.1], [65, 2.1], [65, 2.1], [65, 2.1], [94, 1.0], [94, 1.0], [168, 2.1], [168, 2.1], [168, 2.1], [168, 2.1], [180, 0.66], [180, 0.66], [263, 1.5], [263, 1.5], [295, 1.84], [295, 1.84], [295, 1.84], [295, 1.84]]}, {"at": "q = (1/4, 0, 1/2)", "percent_of_zone": 37.5, "modes_as_cm-1_and_gruneisen_parameter": [[89, 0.4], [89, 0.4], [100, 1.5], [100, 1.5], [142, 1.4], [142, 1.4], [166, 1.9], [166, 1.9], [180, 1.25], [180, 1.25], [186, 1.59], [186, 1.59], [221, 1.77], [221, 1.77], [310, 1.69], [310, 1.69], [325, 1.38], [325, 1.38]]}, {"at": "L", "percent_of_zone": 18.8, "modes_as_cm-1_and_gruneisen_parameter": [[117, 0.2], [117, 0.2], [119, 1.5], [119, 1.5], [151, 1.7], [151, 1.7], [161, 1.7], [161, 1.7], [169, 1.7], [169, 1.7], [190, 1.73], [190, 1.73], [213, 1.64], [213, 1.64], [319, 1.63], [319, 1.63], [337, 1.26], [337, 1.26]]}, {"at": "q = (1/4, 1/4, 1/2)", "percent_of_zone": 37.5, "modes_as_cm-1_and_gruneisen_parameter": [[111, 0.4], [111, 0.4], [138, 1.3], [138, 1.3], [148, 1.7], [148, 1.7], [172, 0.96], [172, 0.96], [177, 1.77], [177, 1.77], [188, 2.17], [188, 2.17], [203, 1.63], [203, 1.63], [315, 1.41], [315, 1.41], [343, 1.39], [343, 1.39]]}]}, "structure": {"cell": {"a": 4.01, "c": 7.895}, "sites": [["Ca", "2a", 0, 0, 0], ["Cu", "2c", "1/3", "2/3", 0.25], ["P", "2d", "1/3", "2/3", 0.75]], "relaxed_in": "r²SCAN", "starting_structure": "a calculated one from the Materials Project"}, "ground_state": {"method": "r²SCAN", "program": "dft", "energy_above_hull_meV_per_atom": 0, "magnetic_order": "none"}, "notes_on_the_results": {"notes": ["The wavevectors were chosen by the learned potentials PET-OMAD and PET-MAD, which give 16.3 and 14.4 × 10⁻⁶/K for the mean coefficient at 300 K, on structures that the potentials relaxed and DFT didn't. In our tests such a set typically missed a denser one's mean coefficient by 1%, and one time in ten by 4%, and an axis by three times as much.", "By 1300 K its length along an axis has changed by over 1.7%, beyond which this first-order theory isn't trusted. At face value, and if the crystal stays solid, its mean coefficient is 14.5 × 10⁻⁶/K at 1300 K, which isn't counted as a result.", "No mode at these wavevectors has a negative Grüneisen parameter.", "In DFT the crystal has no imaginary mode at the wavevectors that were calculated for these numbers, near the volume that zero-point motion gives it. The electrons are smeared by 0.25 eV, which can hide an instability that comes from states near the Fermi level. The crystal is stable throughout the zone in the learned potentials PET-OMAD, PET-MAD and PET-OMat, on structures that the potentials relaxed and DFT didn't.", "A separate calculation of its harmonic spectrum, by frozen waves, found no imaginary mode at its own wavevectors.", "The remaining notes are on the crystal's structure and ground state.", "The ground state's bands, in r²SCAN, touch or overlap only slightly, and that functional can close a real gap."]}, "run_times": {"this_property": ["The learned potential PET-OMAD, relaxation, and quasi-harmonic phonons in supercells (6-atom unit cell): 81 s on 4 vCPUs (AMD EPYC).", "The learned potential PET-MAD, relaxation, and quasi-harmonic phonons in supercells (6-atom unit cell): 1.8 min on 4 vCPUs (AMD EPYC).", "The learned potential PET-OMat, relaxation, and quasi-harmonic phonons in supercells (6-atom unit cell): 87 s on 4 vCPUs (AMD EPYC).", "r²SCAN single point, 10 runs (6 atoms, 1,008 k-points): 8 to 19 s each on 4 vCPUs, summing to 2.3 min.", "r²SCAN single point, 44 runs: from 7 s (12 atoms, 128 k-points) to 53 s (24 atoms, 64 k-points) on 16 vCPUs, summing to 20 min.", "Together these used 5.7 vCPU-hours."]}}